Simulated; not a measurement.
{"formula": "NiRuRh6", "space_group": "P4/mmm", "property": "altermagnetism and spin splitting", "method": {"name": "r²SCAN", "program": "dft", "known_error": "Its classing of a given order agreed with a second analysis for all 137 antiferromagnets in our tests, so it is as sure as the calculated order and structure."}, "notes": ["In the calculated order, spins are opposed in half of the Ni–Ni pairs at 3.77 Å and in all at 5.32 Å. The real crystal's pattern can be another.", "The remaining notes are on the crystal's structure and ground state.", "r²SCAN can give a metal moments that are too large, or that the real one lacks, and can choose the wrong order."], "structure": {"cell": {"a": 3.765, "c": 7.544}, "sites": [["Ni", "1a", 0, 0, 0], ["Ru", "1b", 0, 0, 0.5], ["Rh", "1c", 0.5, 0.5, 0], ["Rh", "1d", 0.5, 0.5, 0.5], ["Rh", "4i", 0, 0.5, 0.25]], "relaxed_in": "r²SCAN", "starting_structure": "a calculated one from the Alexandria database"}, "values": {"is_altermagnet": false, "largest_spin_moment_within_a_sphere_μB": 0.82}, "ground_state": {"method": "r²SCAN", "program": "dft", "energy_above_hull_meV_per_atom": 24, "magnetic_order": "antiferromagnetic"}, "notes_on_the_results": {"notes": ["It isn't an altermagnet, since a translation takes one spin's atoms to the other's, which makes the two spins' bands the same at every k-point. None of the orders that were searched is one."]}}